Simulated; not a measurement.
{"material": "amorphous SiO₂/largely crystalline HfO₂ with an oxide layer of 50% Sc and 50% Ta, at 10.9×10¹⁴ cations/cm²", "family": "thinner and thicker dipole layers between amorphous silica and largely crystalline hafnia", "design": {"dopant": "Ta", "codopant": "Sc", "share": 50, "cations": 12}, "added_cations_1e14_per_cm2": {"Sc": 5.44, "Ta": 5.44}, "method": "Learned potentials made this structure. NEP89 quenched the two films, and PET-MAD relaxed them, and then, with every mass set to 25 u, melted the middle of the stack at 5000 K, held it at 3200 K for 4.5 ps, cooled it to 1400 K in 9 ps and then to 100 K, and relaxed it. r²SCAN at 500 eV (PAW, Γ point, dipole correction) then relaxed it for up to 12 steps, towards 0.12 eV/Å. Atoms tagged 0 stayed where the potentials put them, and those tagged 2 moved as one body. The undoped stacks' and crystalline oxides' values were calculated beforehand in the DFT code, with the same PAW files. A threshold shift is the vacuum step of a blank, which is the same stack with a layer of HfO₂, less this stack's. The blank's layer has as many cations as this one. What HSE06 adds to the blank is taken from a blank with eight. No cell was tested for whether bonds still join the silica to the hafnia.", "check_against_measurements": "At this dose the method failed its check. With La, Al and Y, mean shifts from the blank were 0.37 V off, where predicting no shift gives 0.29, though the three came out in the measured order. From the stack with no layer, which wasn't the check's zero, they were 0.20 V off. The measured values were interpolated or scaled from other doses, and the other elements and quantities are unchecked at this one. Measured with Sc alone, in other stacks: −0.05 V for a whole film of its oxide, with fixed charge taken out (Adachi et al., ECS Transactions 11(4), 157, 2007). Measured with Ta alone, in other stacks: about +0.1 V from a cap of unknown dose (Sato et al., VLSI Symposium 2008).", "limits": "There is no silicon channel, gate metal or fixed charge, and the layer was put at the interface by hand. The potentials have no explicit long-range electrostatics. PET-MAD's energies favour large dipoles more than r²SCAN's do, so it probably exaggerates differences between layers. The slab's free faces can set its gap. The melt's height is fixed by an assumed volume for each oxide, which the added thickness mostly repeats.", "note": "This is one small glass. Its step scatters from glass to glass by 0.6 to 1.2 V, depending on the layer, so only the mean of many is a prediction. A state's shares are as the DFT code divides it among the atoms, and another division would give other shares.", "zero_of_the_shifts": "The blank only adds HfO₂ to HfO₂, which should shift nothing, yet its vacuum step lies 0.41 ± 0.05 V from that of the stack with no layer, for an unknown cause. So the zero of these shifts is unsure by about that much, and those from the blank were mostly more negative than the measured ones. This layer's mean shift is negative from the blank and positive from the stack with no layer, so the calculation doesn't show which way it moves a threshold.", "threshold_shift_of_all_cells_V": {"mean": -0.111, "standard_error": 0.075, "cells": 128, "mean_from_the_stack_with_no_layer": 0.299}, "r2SCAN": {"vacuum_step_hafnia_less_silica_eV": -1.488, "slab_gap_eV": 3.738, "highest_filled_state_shares": {"O": 0.95, "Si": 0.02, "Hf": 0.0, "Sc": 0.02, "Ta": 0.01}, "lowest_empty_state_shares": {"O": 0.35, "Si": 0.0, "Hf": 0.03, "Sc": 0.2, "Ta": 0.42}, "threshold_shift_V": 0.237, "largest_force_left_eV_per_angstrom": 0.127, "dopants": {"Sc": {"effective_coordination_number": 5.5, "oxygen_bond_angstrom": 2.116, "share_of_its_oxygens_on_Si": 0.07, "share_of_its_oxygens_on_Hf": 0.62}, "Ta": {"effective_coordination_number": 5.15, "oxygen_bond_angstrom": 1.952, "share_of_its_oxygens_on_Si": 0.14, "share_of_its_oxygens_on_Hf": 0.5}}, "Si_O_Si_bridges": 45, "oxygens_on_one_Si": 6, "O_O_bonds": 0}, "structure_from_the_learned_potentials": {"cell_angstrom": [10.5, 10.5, 31.0], "elements": "O O O O Si O O Si Si Si O O Si O O O O Si Si O O O O O Si Si O Si O O O O O Si Si Si O Si Si Si Si O O O O O O Si O O O O O O O O O O Si Si Si O O Si O O Si O O O Si O O O Hf O O Hf O O O Hf O O Hf O Hf Hf O O O O Hf Hf Hf O O O Hf Hf O O O O O O O Hf Hf Hf Hf O O Hf Hf O O O O Hf O O Hf Hf O Hf O Hf O O O Hf O O O O O O Hf O O O O O O O O O Sc Ta O Ta O O O O O Sc Sc Ta O Ta O O O Sc O O O O Sc O O Ta Sc O Ta O O O", "tags": "010010111110011101101110100110101000000001110010011010100001000001101110212112121222212221121112211222222211111112221111121121121212121222221211111111111111111111111111111111111111", "positions_angstrom": [[6.782, 2.084, 7.69], [7.808, 8.199, 13.271], [2.41, 1.189, 8.487], [6.141, 0.869, 5.45], [1.232, 6.743, 12.442], [6.708, 7.78, 6.719], [5.423, 7.791, 12.022], [9.356, 0.984, 12.11], [0.213, 5.244, 10.001], [6.214, 8.601, 13.192], [2.507, 3.118, 12.412], [4.824, 8.987, 5.571], [7.979, 6.825, 7.137], [5.415, 2.18, 12.223], [4.465, 6.216, 10.039], [8.812, 8.315, 10.855], [10.348, 5.186, 8.372], [2.453, 0.472, 9.92], [8.372, 7.006, 10.016], [9.706, 1.882, 8.092], [1.402, 1.244, 10.845], [0.591, 5.683, 16.044], [9.251, 5.735, 10.481], [5.014, 4.557, 7.887], [6.394, 1.153, 13.051], [10.426, 5.354, 6.757], [1.465, 5.712, 6.305], [1.15, 2.643, 11.636], [2.117, 9.42, 9.56], [2.702, 5.34, 8.582], [0.634, 3.785, 10.58], [10.083, 3.88, 6.2], [10.425, 2.128, 12.598], [9.359, 0.531, 8.927], [7.016, 2.098, 6.077], [4.957, 0.007, 6.178], [5.346, 5.989, 5.628], [6.513, 0.741, 8.547], [1.21, 9.049, 8.21], [5.143, 7.518, 6.238], [9.977, 2.309, 6.546], [6.919, 6.431, 10.442], [9.707, 9.976, 12.655], [9.124, 1.834, 21.893], [9.336, 6.486, 6.261], [7.905, 10.429, 8.566], [3.856, 0.795, 10.617], [2.366, 6.455, 7.455], [0.948, 1.643, 6.211], [6.079, 10.127, 12.681], [6.163, 1.388, 9.965], [7.331, 5.355, 7.326], [10.186, 7.246, 12.861], [8.602, 1.874, 5.737], [4.29, 3.48, 10.087], [1.222, 7.476, 8.001], [6.362, 3.542, 5.677], [3.753, 7.246, 7.101], [2.174, 0.802, 6.891], [5.519, 6.418, 11.238], [5.979, 4.816, 6.607], [10.334, 9.829, 8.486], [5.356, 10.391, 7.776], [4.13, 4.898, 9.203], [1.809, 9.721, 6.863], [2.131, 7.841, 13.213], [4.876, 2.046, 10.693], [3.577, 0.885, 6.071], [9.285, 0.919, 10.49], [5.049, 5.191, 12.246], [9.172, 8.453, 12.434], [8.545, 7.534, 8.456], [7.519, 5.732, 23.723], [0.407, 1.657, 20.217], [2.267, 6.852, 24.02], [0.475, 6.606, 20.244], [7.73, 8.23, 16.358], [9.269, 1.6, 24.021], [3.831, 5.793, 14.656], [7.517, 8.259, 23.531], [5.852, 4.459, 21.627], [4.017, 4.268, 25.12], [4.009, 3.011, 23.537], [5.768, 8.224, 25.483], [2.267, 1.603, 24.021], [0.438, 2.852, 16.557], [5.769, 6.85, 24.015], [4.017, 9.517, 25.118], [2.27, 5.418, 25.55], [7.828, 9.64, 19.494], [7.208, 4.49, 19.374], [0.514, 8.258, 23.534], [7.56, 8.48, 21.463], [2.239, 0.662, 20.326], [4.093, 3.285, 21.483], [5.771, 5.416, 25.543], [0.516, 3.009, 23.539], [2.228, 9.616, 21.689], [5.758, 0.446, 19.514], [5.768, 1.601, 24.02], [9.268, 2.973, 25.491], [2.265, 8.225, 25.489], [5.768, 0.165, 25.546], [2.269, 0.167, 25.547], [4.017, 0.486, 23.728], [7.517, 3.008, 23.536], [9.107, 4.349, 21.508], [1.655, 1.218, 16.829], [7.416, 3.087, 21.385], [0.386, 3.312, 21.346], [4.02, 8.572, 21.419], [3.417, 2.147, 16.301], [7.528, 7.111, 19.917], [0.517, 9.514, 25.118], [7.518, 9.513, 25.116], [9.268, 0.163, 25.548], [2.338, 9.839, 17.196], [5.838, 9.652, 21.234], [5.768, 7.144, 21.85], [9.257, 0.514, 20.269], [6.174, 6.566, 17.93], [7.518, 0.484, 23.729], [2.39, 5.982, 19.882], [5.787, 5.872, 20.149], [9.267, 8.222, 25.486], [0.521, 8.288, 21.416], [4.146, 7.218, 19.808], [7.519, 4.267, 25.116], [5.751, 1.944, 21.942], [9.267, 5.416, 25.545], [9.201, 7.135, 21.888], [0.518, 4.265, 25.123], [2.36, 1.908, 21.894], [5.767, 2.976, 25.488], [3.802, 9.916, 19.725], [0.518, 0.482, 23.728], [0.52, 5.731, 23.73], [2.266, 2.975, 25.493], [9.27, 6.85, 24.016], [4.009, 8.261, 23.534], [9.266, 9.637, 21.69], [4.017, 5.734, 23.728], [10.442, 0.162, 17.406], [2.232, 4.74, 18.11], [7.296, 2.962, 16.46], [7.938, 1.474, 12.723], [2.405, 7.111, 21.779], [0.007, 4.168, 19.394], [2.164, 6.982, 15.053], [3.65, 4.47, 13.313], [9.07, 5.252, 17.607], [5.398, 2.392, 15.991], [0.441, 8.174, 15.964], [9.428, 7.834, 18.108], [5.386, 1.531, 17.744], [5.193, 4.181, 17.054], [0.489, 9.643, 19.774], [3.751, 3.134, 18.285], [9.203, 5.719, 20.05], [7.152, 4.62, 17.28], [5.564, 8.228, 14.583], [0.57, 8.891, 17.722], [5.744, 9.316, 18.142], [4.18, 4.614, 19.759], [7.48, 1.625, 19.907], [9.296, 6.865, 16.154], [4.177, 1.934, 19.985], [2.145, 4.363, 21.222], [3.642, 7.494, 16.417], [2.176, 1.828, 18.55], [3.707, 8.557, 18.026], [7.314, 5.69, 15.747], [1.195, 6.324, 10.836], [0.452, 4.43, 17.468], [5.332, 6.709, 15.717], [1.765, 5.415, 13.29], [7.322, 8.213, 18.128], [4.623, 3.393, 14.452], [1.917, 7.662, 18.544], [6.102, 1.262, 14.653]]}, "structure_after_r2SCAN": {"cell_angstrom": [10.5, 10.5, 31.0], "elements": "O O O O Si O O Si Si Si O O Si O O O O Si Si O O O O O Si Si O Si O O O O O Si Si Si O Si Si Si Si O O O O O O Si O O O O O O O O O O Si Si Si O O Si O O Si O O O Si O O O Hf O O Hf O O O Hf O O Hf O Hf Hf O O O O Hf Hf Hf O O O Hf Hf O O O O O O O Hf Hf Hf Hf O O Hf Hf O O O O Hf O O Hf Hf O Hf O Hf O O O Hf O O O O O O Hf O O O O O O O O O Sc Ta O Ta O O O O O Sc Sc Ta O Ta O O O Sc O O O O Sc O O Ta Sc O Ta O O O", "tags": "010010111110011101101110100110101000000001110010011010100001000001101110212112121222212221121112211222222211111112221111121121121212121222221211111111111111111111111111111111111111", "positions_angstrom": [[6.782, 2.084, 7.69], [7.656, 8.38, 13.247], [2.41, 1.189, 8.487], [6.141, 0.869, 5.45], [1.032, 6.942, 12.278], [6.708, 7.78, 6.719], [5.435, 8.214, 11.646], [9.284, 1.104, 12.088], [0.147, 5.332, 9.98], [6.052, 8.77, 13.059], [2.436, 3.215, 12.531], [4.824, 8.987, 5.571], [7.979, 6.825, 7.137], [5.398, 2.345, 12.202], [4.491, 6.324, 9.847], [8.669, 8.396, 10.812], [10.348, 5.186, 8.372], [2.429, 0.52, 9.941], [8.292, 7.03, 10.019], [9.706, 1.882, 8.092], [1.396, 1.37, 10.831], [0.203, 6.431, 15.792], [9.163, 5.745, 10.466], [5.014, 4.557, 7.887], [6.337, 1.384, 13.121], [10.426, 5.354, 6.757], [1.465, 5.712, 6.305], [1.13, 2.754, 11.652], [2.086, 9.462, 9.585], [2.702, 5.34, 8.582], [0.664, 3.926, 10.609], [10.083, 3.88, 6.2], [10.372, 2.228, 12.57], [9.359, 0.531, 8.927], [7.016, 2.098, 6.077], [4.957, 0.007, 6.178], [5.346, 5.989, 5.628], [6.513, 0.741, 8.547], [1.21, 9.049, 8.21], [5.143, 7.518, 6.238], [9.977, 2.309, 6.546], [6.862, 6.446, 10.52], [9.598, 10.092, 12.634], [8.783, 2.712, 21.597], [9.336, 6.486, 6.261], [7.905, 10.429, 8.566], [3.823, 0.851, 10.664], [2.366, 6.455, 7.455], [0.948, 1.643, 6.211], [5.931, 10.36, 12.888], [6.124, 1.404, 9.955], [7.331, 5.355, 7.326], [10.019, 7.407, 12.814], [8.602, 1.874, 5.737], [4.261, 3.537, 10.128], [1.222, 7.476, 8.001], [6.362, 3.542, 5.677], [3.753, 7.246, 7.101], [2.174, 0.802, 6.891], [5.384, 6.705, 11.119], [5.979, 4.816, 6.607], [10.334, 9.829, 8.486], [5.356, 10.391, 7.776], [4.13, 4.898, 9.203], [1.809, 9.721, 6.863], [1.956, 8.03, 13.024], [4.861, 2.09, 10.701], [3.577, 0.885, 6.071], [9.251, 0.987, 10.476], [4.621, 5.751, 12.24], [9.012, 8.602, 12.378], [8.545, 7.534, 8.456], [7.152, 6.639, 23.438], [0.062, 2.497, 19.906], [1.901, 7.758, 23.735], [0.134, 7.479, 19.967], [7.353, 9.036, 16.079], [8.903, 2.507, 23.736], [3.168, 5.999, 14.778], [7.15, 9.165, 23.246], [5.479, 5.33, 21.382], [3.651, 5.175, 24.835], [3.642, 3.918, 23.252], [5.401, 9.131, 25.198], [1.9, 2.51, 23.736], [0.135, 3.636, 16.305], [5.403, 7.757, 23.73], [3.65, 10.424, 24.833], [1.904, 6.324, 25.265], [7.455, 10.485, 19.217], [6.918, 5.305, 19.219], [0.148, 9.165, 23.249], [7.211, 9.352, 21.178], [1.894, 1.536, 20.03], [3.722, 4.163, 21.196], [5.404, 6.323, 25.259], [0.149, 3.916, 23.254], [1.849, 10.496, 21.394], [5.412, 1.273, 19.314], [5.402, 2.507, 23.735], [8.902, 3.88, 25.207], [1.898, 9.132, 25.204], [5.401, 1.071, 25.262], [1.902, 1.073, 25.263], [3.65, 1.392, 23.443], [7.15, 3.915, 23.251], [8.781, 5.222, 21.272], [1.402, 2.014, 16.451], [7.07, 3.973, 21.101], [0.042, 4.149, 21.071], [3.643, 9.431, 21.128], [3.184, 2.95, 15.986], [7.172, 7.959, 19.659], [0.151, 10.42, 24.834], [7.152, 10.42, 24.832], [8.902, 1.07, 25.263], [2.028, 10.618, 16.808], [5.468, 10.506, 21.0], [5.4, 8.016, 21.571], [8.899, 1.377, 19.975], [5.874, 7.297, 17.703], [7.152, 1.39, 23.445], [2.04, 6.838, 19.594], [5.429, 6.726, 19.906], [8.9, 9.128, 25.201], [0.161, 9.171, 21.122], [3.795, 8.059, 19.523], [7.153, 5.173, 24.832], [5.4, 2.811, 21.642], [8.9, 6.322, 25.261], [8.843, 8.016, 21.6], [0.152, 5.172, 24.838], [1.972, 2.794, 21.611], [5.4, 3.883, 25.203], [3.438, 10.748, 19.438], [0.152, 1.389, 23.444], [0.153, 6.637, 23.445], [1.9, 3.882, 25.208], [8.903, 7.756, 23.732], [3.643, 9.167, 23.249], [8.911, 10.519, 21.407], [3.65, 6.641, 23.444], [10.159, 0.986, 17.049], [1.903, 5.554, 17.833], [7.078, 3.663, 16.375], [7.885, 1.607, 12.732], [2.05, 7.99, 21.49], [-0.304, 5.004, 19.164], [1.787, 7.63, 14.987], [3.323, 4.85, 13.274], [8.777, 6.081, 17.435], [5.272, 3.044, 15.8], [0.086, 8.916, 15.688], [9.061, 8.692, 17.817], [5.021, 2.306, 17.576], [4.962, 4.946, 16.828], [0.108, 10.47, 19.451], [3.435, 3.917, 17.977], [8.867, 6.583, 19.818], [6.923, 5.36, 17.139], [5.231, 8.132, 14.236], [0.206, 9.722, 17.422], [5.38, 10.108, 17.904], [3.844, 5.455, 19.468], [7.127, 2.478, 19.639], [8.9, 7.649, 15.864], [3.783, 2.776, 19.74], [1.799, 5.238, 20.944], [3.334, 8.144, 16.197], [1.875, 2.59, 18.2], [3.363, 9.389, 17.714], [7.058, 6.366, 15.59], [1.013, 6.588, 10.662], [0.132, 5.2, 17.234], [4.815, 6.933, 15.654], [1.487, 5.529, 12.936], [6.945, 9.018, 17.842], [4.734, 4.013, 14.252], [1.574, 8.511, 18.249], [6.015, 1.711, 14.69]]}, "run_times": ["melt and quench of 2 cells with the learned potential PET-MAD, 64 runs (180 atoms): 2,666 to 7,675 s each on 4 vCPUs (AMD EPYC, Intel Xeon).", "r²SCAN relaxation, 128 runs (180 atoms): 144 to 955 s each on 16 vCPUs (AMD EPYC, Intel Xeon).", "HSE06 single point, 4 runs (180 atoms): 532 to 933 s each on 16 vCPUs (AMD EPYC)."]}